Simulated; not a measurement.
{"formula": "Zn2GaAl", "space_group": "P4/mmm", "property": "Bader charges", "method": {"name": "r²SCAN, with Bader's analysis of the density", "program": "our DFT code", "known_error": "In our tests on over 100 crystals, our DFT code's and VASP's mean charges of an element differed by 0.01 e in the median, and by about 0.3 e at most, in perchlorates, where our DFT code's match a calculation with all the electrons."}, "notes": ["A Bader charge is not an oxidation state: in a salt it's usually smaller, and in an alloy it also counts how the atoms share the space.", "Our own script averages the atoms' charges, and gives any maximum of the density on a bond between two like atoms of a non-metal or metalloid to those atoms.", "Electrons between the atoms, as in an electride, count as an atom's unless the density has a maximum there."], "structure": {"cell": {"a": 3.942, "c": 3.983}, "sites": [["Zn", "2e", 0, 0.5, 0.5], ["Ga", "1a", 0, 0, 0], ["Al", "1c", 0.5, 0.5, 0]], "relaxed_in": "r²SCAN", "starting_structure": "a calculated one from the Alexandria database"}, "values": {"mean_charges_e": {"Zn": -0.16, "Ga": -0.45, "Al": 0.76}, "mean_basin_volumes_Å3": {"Zn": 15.5, "Ga": 18.1, "Al": 12.8}}, "ground_state": {"method": "r²SCAN", "program": "our DFT code", "energy_above_hull_meV_per_atom": 72, "magnetic_order": "none"}, "run_times": {"this_property": ["Our DFT code, r²SCAN single point with Bader charges (4 atoms, 3,380 k-points): 23 s on 4 vCPUs (Intel Xeon)."]}}